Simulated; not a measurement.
{"material": "amorphous Zr₀.₇Ta₀.₃O₂.₁₅ on Si₃Ge", "family": "amorphous insulators on silicon, germanium and other cubic channels", "design": {"channel": "Si3Ge", "host": "Zr", "guest": "Ta", "share": 0.3, "nitrogen": 0}, "what": "one periodic stack of amorphous Zr₀.₇Ta₀.₃O₂.₁₅ and Si₃Ge(001), with two interfaces", "formula": "Ta10Zr24Ge24O89Si64", "method": "A stack is periodic, with two abrupt interfaces on Si₃Ge(001), and has no native oxide, interlayer, hydrogen or fixed charge. The insulator has just enough extra anions to take the electrons of the faces' cut bonds. The channel is an unstrained, ordered cell of eight atoms, and not a random alloy. The insulator was melted and quenched between the faces by the learned potential PET-MAD, with every mass set to 25 u, under restraints that keep the channel whole, its back bonds free of anions, the anions apart and the film unpolarised. Then r²SCAN relaxed it for up to about eight steps at one k-point, with the channel's inner planes held, and lined up the two sides by the potentials at their atoms. The insulator's edges are medians over 6 cells of the glass alone, which PET-MAD quenched and r²SCAN relaxed. They are from PBE0 with 1/ε∞ of exact exchange, in one snapshot of PET-MAD's zero-point and 300 K vibrations. The channel's edges are HSE06's at r²SCAN's lattice, with the valence edge raised as spin–orbit coupling raises r²SCAN's. The code is our DFT code, but for the channel's lattice and spin–orbit shift and the glass's ε∞, which are VASP's.", "check_against_measurements": {"summary": "This method failed its check, against internal photoemission from one group on 12 channels and photoemission from seven groups on silicon. Between channels, a change in the insulator's conduction edge over the channel's valence edge was 0.68 eV off (root mean square), where 0.5 was allowed and predicting no change gives 0.70. A change of insulator was 0.69 eV off for electrons, against 0.64, and 0.87 for holes, against 0.92. Without silica, both were about twice as far off as predicting no change. Against internal photoemission, the conduction edges of insulators other than silica lay 0.5 eV too low on silicon, on average, and 0.5 eV too high on germanium. Barriers for holes were 0.7 eV too high on average, and Al₂O₃'s and HfO₂'s on silicon 0.9 to 2.3 eV too high. Nine of the alloy channels weren't compared, SiGe among them. The channel's gap, which the barrier for electrons subtracts, is unchecked, as are the density, the permittivity and the bonds.", "properties": {}}, "caveats": ["The potential feels no long-range field, and it sets where the ions near the interface end up, and so the interface's dipole. Melting eight pairs again in r²SCAN moved their mean barriers by up to 0.7 eV, and the standard errors leave that out.", "A stack has a gap if r²SCAN gives it over 0.3 eV at its one k-point. The others are averaged in, and the mean is unsound if they are the majority.", "By our own rule, a cell is partly crystallised if its cations' strongest Bragg peak is over half a perfect crystal's. Glassy ones have 0.15 to 0.4 of it, and some lie between.", "The hybrid's gaps of these glasses can miss those of real films by about 2 eV either way. Silica's is 9.9 eV against a measured 8.9 (Afanas'ev and Stesmans, 2000)."], "against_photoemission": "This very pair wasn't compared. In the check's ZrO₂ on Si, the insulator's conduction edge over the channel's valence edge is 0.57 eV below the median of 3 series of measurements (whose values span 1.0 eV), and the barrier for holes is 0.30 eV above the median of 3 series of measurements (whose values span 0.6 eV). This design may miss by another amount.", "this_stack": {"electron_barrier_ev": null, "hole_barrier_ev": null, "r2scan_gap_at_one_k_point_ev": 0.942}, "mean_of_all_stacks": {"electron_barrier_ev": null, "hole_barrier_ev": null, "percent_with_a_gap": 90.0}, "partly_crystallised": false, "strongest_bragg_peak_of_the_cations": 0.486, "mean_atom_of_the_channel_faces": {"bonds_to_insulator_anions": 2.062, "bonds_to_insulator_cations": 0.0, "bonds_along_the_face": 0.0, "share_with_under_four_bonds": 0.0}, "largest_force_left_ev_angstrom": 0.04, "quench_ps": 13.8, "structure_from_learned_potential": {"lattice_angstrom": [[10.99, 0.0, 0.0], [0.0, 10.99, 0.0], [0.0, 0.0, 29.978]], "sites_fractional": [["Si", 0.0191, 0.0198, 0.4596], ["Si", 0.2388, 0.2083, 0.4634], ["Si", 0.9759, 0.48, 0.4652], ["Si", 0.2847, 0.7812, 0.461], ["Si", 0.4778, 0.9947, 0.4521], ["Si", 0.764, 0.2776, 0.4594], ["Si", 0.5219, 0.5022, 0.4634], ["Si", 0.7197, 0.7205, 0.4639], ["Ge", 0.1264, 0.3687, 0.4216], ["Si", 0.3664, 0.1241, 0.4071], ["Ge", 0.1251, 0.8712, 0.4158], ["Si", 0.3821, 0.6239, 0.4183], ["Ge", 0.6255, 0.3775, 0.4109], ["Si", 0.8773, 0.1312, 0.416], ["Ge", 0.6241, 0.8694, 0.4155], ["Si", 0.8733, 0.6239, 0.4177], ["Si", 0.0015, 0.2527, 0.3688], ["Ge", 0.2436, 0.9947, 0.3643], ["Si", 0.9974, 0.7472, 0.3696], ["Ge", 0.2501, 0.5, 0.3714], ["Si", 0.4987, 0.2501, 0.3663], ["Ge", 0.7521, 0.0013, 0.3693], ["Si", 0.499, 0.746, 0.3679], ["Ge", 0.7542, 0.5042, 0.3662], ["Si", 0.1236, 0.1264, 0.3208], ["Si", 0.3764, 0.3736, 0.3208], ["Si", 0.1236, 0.6264, 0.3208], ["Si", 0.3764, 0.8736, 0.3208], ["Si", 0.6236, 0.1264, 0.3208], ["Si", 0.8764, 0.3736, 0.3208], ["Si", 0.6236, 0.6264, 0.3208], ["Si", 0.8764, 0.8736, 0.3208], ["Si", 0.9986, 0.0014, 0.276], ["Si", 0.2514, 0.2486, 0.276], ["Si", 0.9986, 0.5014, 0.276], ["Si", 0.2514, 0.7486, 0.276], ["Si", 0.4986, 0.0014, 0.276], ["Si", 0.7514, 0.2486, 0.276], ["Si", 0.4986, 0.5014, 0.276], ["Si", 0.7514, 0.7486, 0.276], ["Ge", 0.1236, 0.3736, 0.2301], ["Si", 0.3764, 0.1264, 0.2301], ["Ge", 0.1236, 0.8736, 0.2301], ["Si", 0.3764, 0.6264, 0.2301], ["Ge", 0.6236, 0.3736, 0.2301], ["Si", 0.8764, 0.1264, 0.2301], ["Ge", 0.6236, 0.8736, 0.2301], ["Si", 0.8764, 0.6264, 0.2301], ["Si", 0.9986, 0.2486, 0.1833], ["Ge", 0.2514, 0.0014, 0.1833], ["Si", 0.9986, 0.7486, 0.1833], ["Ge", 0.2514, 0.5014, 0.1833], ["Si", 0.4986, 0.2486, 0.1833], ["Ge", 0.7514, 0.0014, 0.1833], ["Si", 0.4986, 0.7486, 0.1833], ["Ge", 0.7514, 0.5014, 0.1833], ["Si", 0.1236, 0.1264, 0.1375], ["Si", 0.3764, 0.3736, 0.1375], ["Si", 0.1236, 0.6264, 0.1375], ["Si", 0.3764, 0.8736, 0.1375], ["Si", 0.6236, 0.1264, 0.1375], ["Si", 0.8764, 0.3736, 0.1375], ["Si", 0.6236, 0.6264, 0.1375], ["Si", 0.8764, 0.8736, 0.1375], ["Si", 0.0002, 0.9981, 0.0937], ["Si", 0.2548, 0.244, 0.0934], ["Si", 0.9961, 0.5119, 0.092], ["Si", 0.2525, 0.7474, 0.0913], ["Si", 0.4963, 0.0048, 0.0914], ["Si", 0.7483, 0.2485, 0.0947], ["Si", 0.4974, 0.5072, 0.0913], ["Si", 0.7519, 0.7455, 0.0896], ["Ge", 0.1233, 0.375, 0.0542], ["Si", 0.3754, 0.1284, 0.0424], ["Ge", 0.0975, 0.8484, 0.0484], ["Si", 0.3831, 0.6341, 0.0411], ["Ge", 0.62, 0.3695, 0.0503], ["Si", 0.873, 0.126, 0.0508], ["Ge", 0.6152, 0.8703, 0.0463], ["Si", 0.8835, 0.6334, 0.0387], ["Si", 0.9839, 0.2665, 0.0106], ["Ge", 0.2346, 0.9805, 0.0056], ["Si", 0.9209, 0.7595, 0.9734], ["Ge", 0.275, 0.4665, 0.0061], ["Si", 0.4951, 0.2686, 0.9978], ["Ge", 0.7648, 0.9826, 0.0031], ["Si", 0.4706, 0.793, 0.9932], ["Ge", 0.7713, 0.4652, 0.0032], ["O", 0.6553, 0.1264, 0.8643], ["O", 0.6333, 0.6046, 0.6305], ["O", 0.1568, 0.0865, 0.6356], ["Zr", 0.3724, 0.5949, 0.7357], ["Ta", 0.6858, 0.1708, 0.8038], ["Zr", 0.427, 0.421, 0.8223], ["O", 0.0431, 0.3069, 0.8812], ["O", 0.3262, 0.8546, 0.8296], ["Zr", 0.0391, 0.0348, 0.8046], ["O", 0.2472, 0.733, 0.5102], ["O", 0.584, 0.8462, 0.6673], ["O", 0.0008, 0.7877, 0.579], ["Ta", 0.4361, 0.2378, 0.7453], ["Ta", 0.6777, 0.8294, 0.7981], ["O", 0.2656, 0.8968, 0.5988], ["O", 0.3304, 0.5095, 0.6773], ["O", 0.947, 0.2756, 0.5646], ["Zr", 0.1469, 0.3588, 0.7608], ["O", 0.9546, 0.02, 0.6017], ["O", 0.997, 0.6658, 0.77], ["O", 0.081, 0.2015, 0.9776], ["O", 0.9008, 0.8969, 0.9924], ["O", 0.3614, 0.4365, 0.8839], ["O", 0.6181, 0.1872, 0.735], ["Zr", 0.3391, 0.0681, 0.6169], ["O", 0.3555, 0.2619, 0.6068], ["O", 0.4947, 0.4028, 0.5017], ["Ta", 0.0869, 0.1376, 0.918], ["Ta", 0.6678, 0.6995, 0.6787], ["Ta", 0.0183, 0.6145, 0.8297], ["O", 0.9995, 0.4373, 0.8016], ["O", 0.9508, 0.9593, 0.5013], ["O", 0.0493, 0.7562, 0.947], ["O", 0.0952, 0.0117, 0.8692], ["O", 0.482, 0.0814, 0.5748], ["O", 0.739, 0.8356, 0.7294], ["Zr", 0.6362, 0.6672, 0.565], ["Zr", 0.6639, 0.2617, 0.6658], ["Zr", 0.1569, 0.8363, 0.9034], ["O", 0.7974, 0.331, 0.8797], ["O", 0.39, 0.3656, 0.9826], ["O", 0.683, 0.0104, 0.7804], ["Zr", 0.5862, 0.9903, 0.7144], ["O", 0.3147, 0.2881, 0.792], ["Ta", 0.9219, 0.3059, 0.8324], ["O", 0.2351, 0.2322, 0.9084], ["O", 0.4661, 0.6049, 0.5586], ["O", 0.4201, 0.0624, 0.7491], ["O", 0.3208, 0.2245, 0.508], ["O", 0.4444, 0.0207, 0.6642], ["O", 0.7858, 0.8507, 0.8457], ["O", 0.8643, 0.2801, 0.6542], ["O", 0.561, 0.8559, 0.8481], ["Zr", 0.9289, 0.7885, 0.7281], ["O", 0.508, 0.8259, 0.5751], ["O", 0.5357, 0.7946, 0.945], ["O", 0.6092, 0.4552, 0.8336], ["Zr", 0.3429, 0.7306, 0.5672], ["O", 0.9475, 0.5182, 0.6171], ["O", 0.7399, 0.8096, 0.6013], ["O", 0.7088, 0.6587, 0.7899], ["O", 0.3821, 0.8927, 0.4726], ["O", 0.0591, 0.2187, 0.794], ["O", 0.6084, 0.658, 0.8845], ["O", 0.0239, 0.5383, 0.5117], ["Zr", 0.4953, 0.2263, 0.5298], ["O", 0.1428, 0.5258, 0.8607], ["Zr", 0.7353, 0.1799, 0.9193], ["Zr", 0.6643, 0.49, 0.7661], ["O", 0.8344, 0.6426, 0.6922], ["O", 0.2994, 0.7646, 0.7368], ["O", 0.8656, 0.1399, 0.8224], ["O", 0.2496, 0.5052, 0.7715], ["O", 0.591, 0.2253, 0.9592], ["O", 0.5663, 0.6229, 0.7204], ["Zr", 0.4364, 0.7231, 0.8637], ["Zr", 0.0897, 0.9076, 0.6226], ["O", 0.8103, 0.7336, 0.9379], ["O", 0.0396, 0.4224, 0.7128], ["O", 0.6778, 0.0767, 0.6611], ["O", 0.7145, 0.9952, 0.9436], ["O", 0.1737, 0.9971, 0.9471], ["O", 0.4746, 0.2878, 0.6826], ["Zr", 0.0442, 0.6105, 0.5731], ["O", 0.6958, 0.2567, 0.5085], ["O", 0.1273, 0.1139, 0.4759], ["O", 0.8773, 0.5771, 0.8606], ["O", 0.1854, 0.4794, 0.955], ["O", 0.135, 0.3348, 0.636], ["O", 0.4886, 0.4277, 0.7542], ["O", 0.5305, 0.0941, 0.4869], ["O", 0.7248, 0.0253, 0.5623], ["Zr", 0.6083, 0.9573, 0.6058], ["O", 0.8779, 0.3447, 0.9844], ["O", 0.6162, 0.6157, 0.48], ["O", 0.0683, 0.767, 0.8503], ["O", 0.0394, 0.8367, 0.6797], ["O", 0.9141, 0.1292, 0.9201], ["O", 0.8663, 0.3794, 0.4791], ["Ta", 0.2958, 0.3502, 0.6557], ["O", 0.6493, 0.2992, 0.6001], ["Zr", 0.6863, 0.8331, 0.905], ["Zr", 0.8525, 0.906, 0.5547], ["Ta", 0.3372, 0.9021, 0.7713], ["O", 0.7057, 0.4869, 0.95], ["O", 0.7546, 0.5272, 0.5532], ["Zr", 0.8998, 0.4602, 0.6767], ["O", 0.94, 0.9277, 0.7691], ["O", 0.7733, 0.3306, 0.7899], ["O", 0.4273, 0.6116, 0.8107], ["O", 0.5155, 0.8564, 0.7623], ["O", 0.2069, 0.6331, 0.5964], ["O", 0.3511, 0.8761, 0.988], ["O", 0.755, 0.7716, 0.5137], ["Ta", 0.2006, 0.4031, 0.9008], ["Zr", 0.006, 0.2028, 0.6186], ["O", 0.1916, 0.9937, 0.7713], ["Zr", 0.7831, 0.3555, 0.558], ["Zr", 0.7194, 0.5169, 0.8863], ["O", 0.7263, 0.4174, 0.705], ["O", 0.266, 0.2689, 0.7122], ["O", 0.5258, 0.2462, 0.8065], ["O", 0.2984, 0.7311, 0.9058]]}, "structure_after_r2scan": {"lattice_angstrom": [[10.99, 0.0, 0.0], [0.0, 10.99, 0.0], [0.0, 0.0, 29.978]], "sites_fractional": [["Si", 0.0209, 0.0228, 0.4574], ["Si", 0.2396, 0.2088, 0.4605], ["Si", 0.9767, 0.4811, 0.463], ["Si", 0.2846, 0.7824, 0.4592], ["Si", 0.4777, 0.9928, 0.4499], ["Si", 0.7654, 0.2787, 0.4572], ["Si", 0.5243, 0.5055, 0.4619], ["Si", 0.7229, 0.7222, 0.4616], ["Ge", 0.1273, 0.3696, 0.4209], ["Si", 0.3672, 0.1231, 0.4058], ["Ge", 0.1245, 0.8717, 0.4152], ["Si", 0.382, 0.6251, 0.4181], ["Ge", 0.6247, 0.378, 0.4101], ["Si", 0.8782, 0.1323, 0.4151], ["Ge", 0.6258, 0.8699, 0.4146], ["Si", 0.8751, 0.6248, 0.4167], ["Si", 0.0023, 0.2532, 0.368], ["Ge", 0.2434, 0.9943, 0.3635], ["Si", 0.9983, 0.7477, 0.3684], ["Ge", 0.2511, 0.501, 0.3705], ["Si", 0.4988, 0.2499, 0.3654], ["Ge", 0.7531, 0.0021, 0.3683], ["Si", 0.4995, 0.7462, 0.3673], ["Ge", 0.7548, 0.5045, 0.3654], ["Si", 0.1236, 0.1264, 0.3208], ["Si", 0.3764, 0.3736, 0.3208], ["Si", 0.1236, 0.6264, 0.3208], ["Si", 0.3764, 0.8736, 0.3208], ["Si", 0.6236, 0.1264, 0.3208], ["Si", 0.8764, 0.3736, 0.3208], ["Si", 0.6236, 0.6264, 0.3208], ["Si", 0.8764, 0.8736, 0.3208], ["Si", 0.9986, 0.0014, 0.276], ["Si", 0.2514, 0.2486, 0.276], ["Si", 0.9986, 0.5014, 0.276], ["Si", 0.2514, 0.7486, 0.276], ["Si", 0.4986, 0.0014, 0.276], ["Si", 0.7514, 0.2486, 0.276], ["Si", 0.4986, 0.5014, 0.276], ["Si", 0.7514, 0.7486, 0.276], ["Ge", 0.1236, 0.3736, 0.2301], ["Si", 0.3764, 0.1264, 0.2301], ["Ge", 0.1236, 0.8736, 0.2301], ["Si", 0.3764, 0.6264, 0.2301], ["Ge", 0.6236, 0.3736, 0.2301], ["Si", 0.8764, 0.1264, 0.2301], ["Ge", 0.6236, 0.8736, 0.2301], ["Si", 0.8764, 0.6264, 0.2301], ["Si", 0.9986, 0.2486, 0.1833], ["Ge", 0.2514, 0.0014, 0.1833], ["Si", 0.9986, 0.7486, 0.1833], ["Ge", 0.2514, 0.5014, 0.1833], ["Si", 0.4986, 0.2486, 0.1833], ["Ge", 0.7514, 0.0014, 0.1833], ["Si", 0.4986, 0.7486, 0.1833], ["Ge", 0.7514, 0.5014, 0.1833], ["Si", 0.1236, 0.1264, 0.1375], ["Si", 0.3764, 0.3736, 0.1375], ["Si", 0.1236, 0.6264, 0.1375], ["Si", 0.3764, 0.8736, 0.1375], ["Si", 0.6236, 0.1264, 0.1375], ["Si", 0.8764, 0.3736, 0.1375], ["Si", 0.6236, 0.6264, 0.1375], ["Si", 0.8764, 0.8736, 0.1375], ["Si", 0.004, 0.9925, 0.0933], ["Si", 0.2531, 0.2448, 0.0929], ["Si", 0.997, 0.5112, 0.0915], ["Si", 0.2525, 0.7487, 0.0912], ["Si", 0.4957, 0.0051, 0.0914], ["Si", 0.7495, 0.246, 0.0944], ["Si", 0.4987, 0.5053, 0.0916], ["Si", 0.752, 0.7453, 0.0889], ["Ge", 0.1203, 0.3742, 0.0522], ["Si", 0.3718, 0.1254, 0.0419], ["Ge", 0.0938, 0.839, 0.0466], ["Si", 0.3835, 0.6325, 0.0411], ["Ge", 0.6179, 0.3652, 0.0502], ["Si", 0.8744, 0.1195, 0.0509], ["Ge", 0.6153, 0.8719, 0.0458], ["Si", 0.8824, 0.6301, 0.037], ["Si", 0.9801, 0.2607, 0.01], ["Ge", 0.2352, 0.9722, 0.0075], ["Si", 0.9131, 0.7461, 0.9697], ["Ge", 0.2749, 0.4665, 0.0055], ["Si", 0.4923, 0.2651, 0.9984], ["Ge", 0.7642, 0.9818, 0.001], ["Si", 0.4718, 0.7915, 0.9936], ["Ge", 0.7674, 0.4592, 0.0025], ["O", 0.6669, 0.146, 0.8643], ["O", 0.6319, 0.6133, 0.6285], ["O", 0.1621, 0.0895, 0.6328], ["Zr", 0.3743, 0.5944, 0.7353], ["Ta", 0.695, 0.1754, 0.803], ["Zr", 0.452, 0.4167, 0.8259], ["O", 0.0547, 0.3019, 0.8795], ["O", 0.3395, 0.8542, 0.8258], ["Zr", 0.0474, 0.0345, 0.804], ["O", 0.244, 0.7356, 0.5086], ["O", 0.5926, 0.8522, 0.6662], ["O", 0.0047, 0.7914, 0.577], ["Ta", 0.4424, 0.2451, 0.7437], ["Ta", 0.6866, 0.836, 0.7976], ["O", 0.2695, 0.8998, 0.5969], ["O", 0.3401, 0.5126, 0.6755], ["O", 0.9519, 0.2814, 0.5632], ["Zr", 0.1521, 0.3626, 0.7595], ["O", 0.9594, 0.0243, 0.5995], ["O", 0.9998, 0.6661, 0.7672], ["O", 0.0808, 0.1988, 0.9773], ["O", 0.8879, 0.8863, 0.9843], ["O", 0.377, 0.4274, 0.8855], ["O", 0.624, 0.1924, 0.7336], ["Zr", 0.3452, 0.0696, 0.6146], ["O", 0.3614, 0.2644, 0.6062], ["O", 0.4985, 0.4063, 0.5007], ["Ta", 0.0914, 0.1349, 0.9184], ["Ta", 0.6722, 0.7032, 0.6773], ["Ta", 0.0373, 0.612, 0.8256], ["O", 0.0043, 0.4352, 0.7998], ["O", 0.9529, 0.9628, 0.4995], ["O", 0.042, 0.7441, 0.9429], ["O", 0.0985, 0.0089, 0.869], ["O", 0.4878, 0.0862, 0.5732], ["O", 0.7455, 0.8404, 0.7281], ["Zr", 0.6399, 0.6724, 0.5622], ["Zr", 0.6733, 0.2665, 0.6644], ["Zr", 0.1551, 0.8337, 0.9041], ["O", 0.8131, 0.3433, 0.8787], ["O", 0.3895, 0.3646, 0.9826], ["O", 0.6931, 0.0156, 0.779], ["Zr", 0.5939, 0.9962, 0.7129], ["O", 0.3241, 0.3083, 0.79], ["Ta", 0.9316, 0.3054, 0.8323], ["O", 0.241, 0.2265, 0.9095], ["O", 0.4701, 0.612, 0.5539], ["O", 0.4247, 0.0697, 0.7471], ["O", 0.3227, 0.2275, 0.5051], ["O", 0.4519, 0.0233, 0.662], ["O", 0.7908, 0.8568, 0.8462], ["O", 0.8726, 0.2823, 0.6537], ["O", 0.5681, 0.8574, 0.848], ["Zr", 0.9338, 0.7923, 0.7265], ["O", 0.5116, 0.831, 0.574], ["O", 0.5405, 0.7945, 0.9455], ["O", 0.6296, 0.4618, 0.8325], ["Zr", 0.3463, 0.7358, 0.5642], ["O", 0.9575, 0.5234, 0.6153], ["O", 0.7441, 0.8141, 0.599], ["O", 0.7164, 0.6657, 0.7889], ["O", 0.3828, 0.8925, 0.4723], ["O", 0.0699, 0.2177, 0.7925], ["O", 0.6082, 0.6581, 0.8825], ["O", 0.0247, 0.539, 0.5097], ["Zr", 0.4969, 0.2275, 0.5254], ["O", 0.16, 0.5161, 0.8569], ["Zr", 0.7431, 0.1957, 0.9217], ["Zr", 0.675, 0.4961, 0.7645], ["O", 0.8385, 0.646, 0.6903], ["O", 0.3139, 0.7687, 0.7332], ["O", 0.875, 0.141, 0.821], ["O", 0.2295, 0.5264, 0.7639], ["O", 0.5895, 0.2253, 0.9597], ["O", 0.5731, 0.6275, 0.7198], ["Zr", 0.4386, 0.723, 0.8622], ["Zr", 0.0935, 0.9113, 0.6205], ["O", 0.8046, 0.7135, 0.9322], ["O", 0.0419, 0.4172, 0.7112], ["O", 0.6855, 0.0813, 0.6597], ["O", 0.7139, 0.004, 0.9417], ["O", 0.17, 0.9913, 0.948], ["O", 0.4816, 0.2949, 0.6818], ["Zr", 0.0507, 0.6145, 0.5701], ["O", 0.6977, 0.2573, 0.5066], ["O", 0.13, 0.1142, 0.4748], ["O", 0.8974, 0.5851, 0.8577], ["O", 0.19, 0.4784, 0.9527], ["O", 0.1415, 0.3382, 0.6344], ["O", 0.4992, 0.4328, 0.7548], ["O", 0.5326, 0.0924, 0.4845], ["O", 0.7303, 0.0303, 0.561], ["Zr", 0.6138, 0.9617, 0.6041], ["O", 0.8695, 0.3312, 0.9823], ["O", 0.621, 0.6172, 0.4784], ["O", 0.0871, 0.764, 0.8467], ["O", 0.0426, 0.8444, 0.6781], ["O", 0.9176, 0.134, 0.9181], ["O", 0.866, 0.3819, 0.4779], ["Ta", 0.3018, 0.3537, 0.6544], ["O", 0.6621, 0.3074, 0.5997], ["Zr", 0.6859, 0.8399, 0.9049], ["Zr", 0.8564, 0.9089, 0.5525], ["Ta", 0.3461, 0.9057, 0.7682], ["O", 0.706, 0.4761, 0.9476], ["O", 0.7592, 0.5327, 0.5527], ["Zr", 0.9076, 0.4638, 0.6745], ["O", 0.9452, 0.9277, 0.7693], ["O", 0.7809, 0.3292, 0.7882], ["O", 0.4244, 0.6027, 0.8114], ["O", 0.5254, 0.8649, 0.7617], ["O", 0.2132, 0.6366, 0.594], ["O", 0.3525, 0.8744, 0.986], ["O", 0.7568, 0.776, 0.5115], ["Ta", 0.2134, 0.398, 0.8997], ["Zr", 0.0107, 0.2061, 0.6165], ["O", 0.1976, 0.9929, 0.7696], ["Zr", 0.7884, 0.3602, 0.5542], ["Zr", 0.7379, 0.5347, 0.8876], ["O", 0.734, 0.422, 0.7034], ["O", 0.2723, 0.2711, 0.7108], ["O", 0.531, 0.2448, 0.8053], ["O", 0.3022, 0.736, 0.9045]]}, "definitions": "The barrier for holes is the channel's valence edge less the insulator's, and that for electrons is the insulator's conduction edge less the channel's. By our own rule, the glass's valence edge passes over one filled level for every 20 anions, which in oxides usually puts it 0.2 to 0.7 eV under the highest, and with nitrogen can put it further. Its conduction edge passes over up to as many empty levels that are spread over fewer than ten atoms.", "notes_on_the_results": {"why_null": "On silicon, melts by this potential put the conduction edges of Al₂O₃, AlN and ZrO₂ 0.9 to 1.7 eV below those from internal photoemission. Si₃Ge wasn't compared, but its faces are mostly silicon, so its barriers are left null too where the cations are mostly Al or mostly Zr."}, "run_times": ["r²SCAN and HSE06 on the channel's crystal in our DFT code (8 atoms): 120 s on 16 vCPUs (Intel Xeon).", "melt, quench and vibrations of the glass with PET-MAD, 6 runs (104 atoms): 2,234 to 3,612 s each on 4 vCPUs (AMD EPYC).", "r²SCAN relaxation of the glass in our DFT code, 6 runs (104 atoms): 154 to 640 s each on 16 vCPUs (AMD EPYC, Intel Xeon).", "levels of the glass in our DFT code, once with HSE06 and twice with dielectric-dependent PBE0, 6 runs (104 atoms): 223 to 588 s each on 16 vCPUs (AMD EPYC, Intel Xeon).", "melt and quench of the insulator on the channel with PET-MAD, 10 runs (211 atoms): 660 to 1,141 s each on 16 vCPUs (AMD EPYC, Intel Xeon).", "r²SCAN relaxation of the stack in our DFT code, 10 runs (211 atoms): 143 to 467 s each on 16 vCPUs (Intel Xeon)."]}